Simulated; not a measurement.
{"formula": "LaRuGeSi2", "space_group": "I4mm", "property": "relaxed structure and formation energy", "method": {"name": "r²SCAN", "program": "dft", "known_error": "On alloys and other crystals with few anions or none in our tests, it missed measured formation enthalpies by 0.05 eV per atom and volumes by 1.5% on average. Its competing phases and elements may have used any of our builds. Put on one zero, their energies agreed within 0.13 meV per atom in nine of ten, but about one magnetic run in fifty ended in another state."}, "notes": ["A learned potential took the relaxation's first steps, and DFT finished it. No distortion of lower symmetry was looked for, except any that an order of spins or orbitals brings, so the crystal may be unstable against one.", "The hull is built from a list of measured and predicted phases of these elements, in the same method. Most of those were relaxed by a learned potential and then loosely by DFT, which in a few left the potential's cell as it was.", "In our tests the cohesive energies of 22 transition metals missed by 0.4 eV per atom on average, and a compound carries its elements' errors in proportion.", "The states at the Fermi level are averaged over about 0.1 eV.", "Our list of phases has no other structure of this formula, so none was compared."], "structure": {"cell": {"a": 4.293, "c": 10.15}, "sites": [["La", "2a", 0, 0, 0], ["Ru", "2a", 0, 0, 0.3368], ["Ge", "2a", 0, 0, 0.5769], ["Si", "4b", 0, 0.5, 0.2395]], "relaxed_in": "r²SCAN", "before_relaxation": {"source": "a calculated one from the Open Quantum Materials Database", "space_group": "I4mm", "cell": {"a": 4.308, "c": 10.171}, "sites": [["La", "2a", 0, 0, 0], ["Ru", "2a", 0, 0, 0.3373], ["Ge", "2a", 0, 0, 0.5776], ["Si", "4b", 0, 0.5, 0.239]]}}, "values": {"formation_energy_eV_per_atom": -0.716, "energy_above_hull_meV_per_atom": 44, "cohesive_energy_eV_per_atom": 5.4, "band_gap_eV": 0.0, "states_at_fermi_level_per_eV_per_atom": 0.38, "unenhanced_sommerfeld_coefficient_mJ_per_K2_per_mol_of_atoms": 0.9, "density_g_per_cm3": 6.55, "volume_Å3_per_atom": 18.71, "magnetic_order": "none", "dimensions_of_bonding": 3, "is_polar": true, "nearest_neighbours_Å": {"Ru–Si": 2.36, "Ru–Ge": 2.44, "La–Ge": 3.13}, "neighbours": {"La": "4 Ge at 3.13 Å, 8 Si (4 at 3.24 and 4 at 3.41 Å) and 5 Ru (1 at 3.42 and 4 at 3.46 Å)", "Ru": "4 Si at 2.36 Å, 1 Ge at 2.44 Å and 5 La (1 at 3.42 and 4 at 3.46 Å)", "Ge": "1 Ru at 2.44 Å, 4 Si at 2.71 Å and 4 La at 3.13 Å", "Si": "2 Ru at 2.36 Å (131° apart), 2 Ge at 2.71 Å, 4 Si at 3.04 Å and 4 La (2 at 3.24 and 2 at 3.41 Å)"}, "lowest_mixture_of_other_formulas": [{"formula": "RuSi2", "space_group": "Cmce", "share_of_atoms": 0.36, "formation_energy_eV_per_atom": -0.566, "structure_is_from": "the Materials Project"}, {"formula": "La3Ge5", "space_group": "Fdd2", "share_of_atoms": 0.32, "formation_energy_eV_per_atom": -0.855, "structure_is_from": "the Materials Project"}, {"formula": "LaRuSi2", "space_group": "P2_1/m", "share_of_atoms": 0.32, "formation_energy_eV_per_atom": -0.882, "structure_is_from": "the Materials Project"}], "energy_above_that_mixture_meV_per_atom": 44}, "notes_on_the_results": {"notes": ["The formation energy is relative to double hcp La, hcp Ru, diamond Ge and diamond Si.", "No lower state came from starting with parallel or opposed spins."]}, "run_times": {"relaxation_and_ground_state": ["The learned potential PET-MAD, first guess at the structure, which DFT may not use (5 atoms): 9 s on 4 vCPUs (Intel Xeon).", "r²SCAN single point, 11 runs: from 5 s (5 atoms, 432 k-points, light settings) to 20 s (10 atoms, 216 k-points, spin-polarised, light settings) on 4 vCPUs (AMD EPYC), summing to 1.8 min.", "r²SCAN single point (10 atoms, 256 k-points, spin-polarised, light settings): 10 s on 16 vCPUs (AMD EPYC).", "r²SCAN relaxation (5 atoms, 400 k-points, 5 steps): 15 s on 4 vCPUs (AMD EPYC).", "r²SCAN single point with band energies (5 atoms, 512 k-points, bands at 199 k-points): 23 s on 4 vCPUs (AMD EPYC).", "Together these used 13 vCPU-minutes."]}}